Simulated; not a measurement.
{"formula": "La6RhAu3", "space_group": "P2_1/c", "property": "Mössbauer parameters", "of": {"nucleus": "197Au"}, "method": {"name": "r²SCAN", "program": "dft", "known_error": "Those of linear gold(I) were 11 to 38% too small, and those of square-planar gold(III) up to 1.9 mm/s off, most of all where the measured one is near zero."}, "notes": ["Spin–orbit coupling is left out, which can move the gradients at and beside Au. In our tests it moved some heavy elements' by next to nothing, and Bi's in Bi₂Se₃ by over half.", "The line was fitted to shifts from −1.47 to +2.45 mm/s, so one outside that range may be further off."], "structure": {"cell": {"a": 7.461, "b": 7.823, "c": 12.598, "beta": 120.85}, "sites": [["La", "4e", 0.0837, 0.055, 0.2467], ["La", "4e", 0.239, 0.6835, 0.0854], ["La", "4e", 0.3681, 0.1746, 0.0667], ["Rh", "2a", 0, 0, 0], ["Au", "2d", 0.5, 0, 0.5], ["Au", "4e", 0.3233, 0.1106, 0.7751]], "relaxed_in": "r²SCAN", "starting_structure": "a calculated one from the Alexandria database"}, "values": {"sites": {"Au1": {"isomer_shift_mm_per_s": null, "quadrupole_splitting_mm_per_s": -2.7, "Vzz_1e21_V_per_m2": -25.2, "asymmetry": 0.24, "Vzz_axis": "at 78° to its shortest bond (to La)"}, "Au2": {"isomer_shift_mm_per_s": null, "quadrupole_splitting_mm_per_s": 1.59, "Vzz_1e21_V_per_m2": 15.0, "asymmetry": 0.07, "Vzz_axis": "at 18° to its shortest bond (to La)"}}}, "ground_state": {"method": "r²SCAN", "program": "dft", "energy_above_hull_meV_per_atom": 76, "magnetic_order": "none"}, "notes_on_the_results": {"notes": ["The parameters are for atoms at rest. Velocities are for the γ ray of 77.3 keV. The splitting has the sign of eQVzz, for the ground level's tabulated quadrupole moment Q of +547 mb (Stone, IAEA, INDC(NDS)-0833, 2021). A site's number counts its element's sites in the structure's order.", "At Au1 the isomer shift comes out as +9.15 mm/s.", "At Au2 the isomer shift comes out as +7.61 mm/s.", "By Löwdin's projections in the DFT code, Au1's d orbitals hold 9.54 electrons, and dxy + dx²−y² − (dxz + dyz)/2 − dz² is 0.00, with z along the axis of Vzz; Au2's d orbitals hold 9.56 electrons, and dxy + dx²−y² − (dxz + dyz)/2 − dz² is +0.02, with z along the axis of Vzz. These counts move charge from anions to cations, so they compare only between sites with like neighbours, and to about 0.03 electron. A positive imbalance makes Vzz more positive, but uneven p orbitals, which aren't counted, often outweigh it.", "The isomer shift is against a source in Pt, from the density at the nucleus by a straight line that is fitted to the measured shifts of 12 sites. It misses those by nearly a fifth of their range, so the shift isn't given as a value."]}, "run_times": {"this_property": ["r²SCAN single point with electric field gradients (20 atoms, 280 k-points): 56 s on 16 vCPUs (Intel Xeon).", "r²SCAN single point with electric field gradients on a coarser k-mesh as a check (20 atoms, 168 k-points): 33 s on 16 vCPUs (AMD EPYC).", "r²SCAN single point (20 atoms, 168 k-points): 63 s on 16 vCPUs (Intel Xeon).", "Together these used 41 vCPU-minutes."]}}